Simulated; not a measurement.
{"formula": "BaPd3Pt2", "space_group": "P6/mmm", "property": "plasma frequency and Fermi velocity", "method": {"name": "r²SCAN", "program": "The DFT code and BoltzTraP2 26.3.1", "known_error": "In our tests on 28 metals, its plasma frequencies missed the measured ones by 13% in the median and were mostly too high, most of all in the magnets Fe and FeSn, at 1.7 and 2.6 times the measured."}, "notes": ["BoltzTraP2 interpolated the bands from 2244 irreducible k-points. The sums over the Fermi surface are at 300 K, without spin–orbit coupling. The plasma frequency is Drude's, unscreened. All electrons are taken to have one mean free path λ, which isn't calculated. Correlations that make electrons heavier are left out."], "structure": {"cell": {"a": 5.632, "c": 4.263}, "sites": [["Ba", "1a", 0, 0, 0], ["Pd", "3g", 0.5, 0, 0.5], ["Pt", "2c", "1/3", "2/3", 0]], "relaxed_in": "r²SCAN", "starting_structure": "a calculated one from the Open Quantum Materials Database"}, "values": {"plasma_frequency_eV": 4.22, "rms_fermi_velocity_1e5_m_per_s": 4.17, "resistivity_times_mean_free_path_1e-16_ohm_m2": 12.4, "lowest_plasma_frequency_eV": 3.3, "highest_plasma_frequency_eV": 5.63, "resistivity_times_mean_free_path_along_best_axis_1e-16_ohm_m2": 7.16, "resistivity_times_mean_free_path_along_worst_axis_1e-16_ohm_m2": 19.5}, "ground_state": {"method": "r²SCAN", "program": "dft", "energy_above_hull_meV_per_atom": 78, "magnetic_order": "none"}, "notes_on_the_results": {"notes": ["The plasma frequency is 3.30 eV in the ab plane and 5.63 along c, with a root mean square of 4.22. On their own k-mesh, these sums have 0.77 states per eV and atom at the Fermi level.", "The resistivity times λ is 19.5 × 10⁻¹⁶ Ω m² in the ab plane and 7.16 along c, with a harmonic mean of 12.4."]}, "run_times": {"this_property": ["r²SCAN single point with band energies, 2 runs (6 atoms, 441 k-points): 8 s (bands at 60 k-points) and 9 s (bands at 171 k-points) on 4 vCPUs (AMD EPYC).", "r²SCAN single point with band energies, 8 runs (6 atoms, 441 k-points): from 6 s (bands at 360 k-points) to 13 s (bands at 320 k-points) on 16 vCPUs (AMD EPYC), summing to 81 s.", "BoltzTraP2, band interpolation and Boltzmann transport, 5 runs (6 atoms): from 5 s (6 bands, 60 irreducible k-points) to 45 s (6 bands, 2,244 irreducible k-points) on 4 vCPUs, summing to 73 s.", "Together these used 28 vCPU-minutes."]}}